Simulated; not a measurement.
{"formula": "Cr2O3", "space_group": "R-3c", "property": "the elastic constants, and the bulk, shear and Young's moduli, in HSE06", "method": {"name": "small strains in HSE06, starting from the crystal as relaxed in HSE06", "program": "dft", "run_in": "HSE06", "as_run": ["The DFT code strained the relaxed crystal in HSE06. Its stresses aren't corrected for its coarse k-mesh, since r²SCAN may not hold this insulator's state."], "in_general": "The crystal is relaxed in HSE06, with D3 dispersion if its ground state is in HSE06+D3 or has layers, chains or molecules, and strained slightly along each independent direction, in its magnetic order. Each cell's atoms are relaxed on a coarse k-mesh, and r²SCAN's change of stress on a fine one corrects for that, except in magnetic, correlated or nearly gapless insulators. The moduli are Hill's means at 0 K. The DFT code relaxes the crystal and each strained cell's atoms, and gives the stresses. Our own scripts combine them and fit the constants."}, "notes": ["The DFT code strained the relaxed crystal in HSE06. Its stresses aren't corrected for its coarse k-mesh, since r²SCAN may not hold this insulator's state."], "structure": {"cell": {"a": 4.949, "c": 13.589}, "sites": [["Cr", "12c", 0, 0, 0.1527], ["O", "18e", 0.3054, 0, 0.25]], "relaxed_in": "HSE06", "starting_structure": "a measured one from the Crystallography Open Database"}, "values": {"bulk_modulus_in_HSE06_in_GPa": 239, "shear_modulus_in_HSE06_in_GPa": 126, "Young's_modulus_in_HSE06_in_GPa": 323}, "notes_on_the_results": {"notes": ["Elastic constants in GPa (atoms relaxed under strains of about 1%, x along a and y in the plane of a and b): C₁₁ = 385, C₁₂ = 156, C₁₃ = 175, C₃₃ = 370, C₄₄ = 163, C₁₄ = −19.5.", "A polycrystal, by Hill's mean: bulk modulus 239 GPa, shear modulus 126 GPa, Young's modulus 323 GPa, Poisson's ratio 0.28."]}, "run_times": {"this_calculation": ["HSE06 relaxation in a fixed cell for the elastic constants, 5 runs (10 atoms, 4×4×4 k-mesh, spin-polarised): from 1.9 min (5 steps) to 16 min (6 steps) on 16 vCPUs (Intel Xeon), summing to 33 min."]}}